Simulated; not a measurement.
{"formula": "Ti2RhPt", "space_group": "P4/mmm", "property": "magnetic moments under pressure", "method": {"name": "r²SCAN, from cells of slightly less and more volume with the shape and atoms relaxed, at 0 K", "program": "dft", "known_error": "In our tests of r²SCAN on three strongly magnetic metals, the net moment's fall with pressure was within 12% of the measured one in two of them, but three times too small in YFe₂, and in 29 crystals whose d ln m/d ln V was 1 or more, another meta-GGA found no magnetic order in half, and typically differed by a factor of two in the rest."}, "notes": ["The values leave out spin–orbit coupling.", "The remaining notes are on the crystal's structure and ground state.", "r²SCAN can give a metal moments that are too large, or that the real one lacks, and can choose the wrong order."], "structure": {"cell": {"a": 4.047, "c": 3.677}, "sites": [["Ti", "2e", 0, 0.5, 0.5], ["Rh", "1a", 0, 0, 0], ["Pt", "1c", 0.5, 0.5, 0]], "relaxed_in": "r²SCAN", "starting_structure": "a calculated one from the Alexandria database"}, "values": {"log_moment_slope_with_log_volume": 1.11, "hydrostatic_bulk_modulus_GPa": 207}, "ground_state": {"method": "r²SCAN", "program": "dft", "energy_above_hull_meV_per_atom": 19, "magnetic_order": "antiferromagnetic"}, "notes_on_the_results": {"notes": ["With 2% less and more volume (steps of 0.02 in ln V), and the shape and atoms relaxed, in the same magnetic order, the pressure changes by +4.32 and −3.94 GPa, which is a bulk modulus of 207 GPa. Each 1% of volume changes a by 0.36% and c by 0.29%.", "The integral of the spin density's size, which is 0.31 μB per atom, changes by −2.14% when squeezed and by +2.30% when stretched, so d ln m/d ln V is 1.11."]}, "run_times": {"this_property": ["r²SCAN relaxation in a fixed cell, 7 runs (8 atoms, 720 k-points, spin-polarised, 1 step): 7 to 15 s each on 16 vCPUs (AMD EPYC), summing to 84 s."]}}